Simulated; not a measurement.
{"material": "amorphous Si₅₇C₄₃ at 2.081 g/cm³", "family": "covalent amorphous films", "design": {"base": "Si", "second": "C", "second_percent": 43, "third": null, "third_percent": 0, "fourth": null, "fourth_percent": 0, "packing": 82}, "method": "VASP, version 6.6.1. Learned potentials (NEP89, and with Si also a NEP fitted to PBEsol) cool six melts of 100 to 155 atoms at the design's density, with springs that keep H₂, N₂ and O₂ from forming, and with Si also keep O from bonding to C or H. Each melt is cooled at four rates, and PET-MAD anneals the lowest in energy of those with no crystallites or stacked layers, so a design can end amorphous only because it was cooled faster. r²SCAN+rVV10 (PAW, one k-point) relaxes each glass's atoms at 0 K, and gives its stresses under strains of 1.5%, in which the potential proposes how the ions follow. Directions in which it slides are pinned, which can raise a modulus and lower κ, and a cell over 1.6 times as stiff as the median is left out. On four cells, r²SCAN gives the spectrum of independent electrons, whose empty bands are raised by HSE06's shift, and a finite field gives ε∞ and the Born charges, for κ. Where those miss their sum rule by over 0.015 e an atom the field is run again, and one that stays over 0.1 is left out. The index is from that ε∞, with the spectrum's dispersion. A cell has no ε∞ where its r²SCAN gap at the field's one k-point is under 0.25 eV, or where ε∞ differs by over 1.4 times between axes, is over 20, or lies far above its own spectrum's sum. Each cell's numbers of atoms are rounded so that it has an even number of electrons. The random starts are fixed, so a design always gives the same cells, and designs a point or two apart often share some.", "check_against_measurements": {"summary": "Against measurements on deposited films, at their measured densities, this method's mean error, and its root-mean-square error in a change, were: Young's modulus 15% high and 31% (9 cases, and 4 with no value); index 31% high and 76% (10 cases, and 7 with no value); dielectric constant κ 4% low and 23% (13 cases, and 1 with no value). Over amorphous materials of all sorts, they were 1% high and 2% for 50 bond lengths, and 1% high and 13% for 53 coordination numbers. The index did no better than predicting no change. No formation energy or thermal conductivity was compared.", "properties": {"Young's modulus": {"bar": "missed, with an error in a change of 31%, against a bar of 22% and 143% for predicting no change", "least_change_taken_as_resolved": "37%"}, "dielectric constant κ": {"bar": "missed, with an error in a change of 23%, against a bar of 15% and 40% for predicting no change", "least_change_taken_as_resolved": "27%"}, "mean bond length": {"bar": "missed, with an error in a change of 2.7% among films, against a bar of 2% and 22% for predicting no change", "least_change_taken_as_resolved": "4%"}, "mean coordination number": {"bar": "missed, with an error in a change of 13% (15% among films), against a bar of 10% and 69% for predicting no change", "least_change_taken_as_resolved": "17%"}}, "failed": {"refractive index": "an error in a change of 76%, against a bar of 3.5% and 18% for predicting no change"}}, "no_result": "Too few cells gave a relaxed glass. At this density 6 of the 6 melts ended with a large hole, or with no network that runs through the cell in all three directions, and are left out.", "run_times": ["melt and quenches on learned NEPs in LAMMPS, and an anneal on PET-MAD-S 1.6, 6 runs (100 atoms): 3,248 to 5,724 s each on 4 vCPUs (AMD EPYC)."]}